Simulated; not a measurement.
{"formula": "Ra3Si6O12N2", "space_group": "P-3", "property": "spin–orbit splittings at the band edges", "method": {"name": "r²SCAN with spin–orbit coupling", "program": "dft", "known_error": "In our tests on 11 semiconductors with no atom heavier than tellurium, r²SCAN's split-off energies were typically 5% under the measured ones (in Carrier and Wei, arXiv:cond-mat/0403409), while its gaps are usually too narrow, and its spin splittings have had only one test against measurement (Sakano et al., arXiv:1205.3005)."}, "notes": ["The bands, and so the gap, were made self-consistent with spin–orbit coupling, with no atom moved.", "The crystal has an inversion, which with time reversal keeps every level twofold, so no band's spins are split.", "The remaining notes are on the crystal's structure and ground state.", "Nearly all the compounds of Ra from which the hull is built are copies of like elements' compounds, so a missing competing phase is likelier than usual.", "The gap in r²SCAN is typically 20 to 30% too narrow, by our tests."], "structure": {"cell": {"a": 7.58, "c": 6.658}, "sites": [["Ra", "1a", 0, 0, 0], ["Ra", "2d", "1/3", "2/3", 0.1028], ["Si", "6g", 0.1728, 0.4081, 0.6068], ["O", "6g", 0.0139, 0.3181, 0.4147], ["O", "6g", 0.0657, 0.3628, 0.8204], ["N", "2d", "1/3", "2/3", 0.5622]], "relaxed_in": "r²SCAN", "starting_structure": "a guess, made by putting other elements into another crystal's structure, with its cell estimated from like compounds, by learned potentials and a fit to DFT's volumes"}, "values": {"r²SCAN_gap_without_the_coupling_eV": 5.04, "r²SCAN_gap_with_the_coupling_eV": 5.03, "valence_top_at": "A", "conduction_bottom_at": "Γ", "valence_spin_splitting_meV": 0, "valence_spin_splitting_coefficient_α_eV_Å": 0, "conduction_spin_splitting_meV": 0, "conduction_spin_splitting_coefficient_α_eV_Å": 0}, "ground_state": {"method": "r²SCAN", "program": "dft", "energy_above_hull_meV_per_atom": 0, "magnetic_order": "none"}, "notes_on_the_results": {"notes": ["Without the coupling, neither edge is a threefold level that lies clear of the other bands, so no split-off energy is given."]}, "run_times": {"this_property": ["r²SCAN+SOC single point with band energies (23 atoms, 36 k-points, with a search for the band edges over many further k-points): 8.9 min on 16 vCPUs (Intel Xeon)."]}}